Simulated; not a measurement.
{"formula": "La10In3Sn3", "space_group": "P-62m", "property": "plasma frequency and Fermi velocity", "method": {"name": "r²SCAN", "program": "The DFT code and BoltzTraP2 26.3.1", "known_error": "In our tests on 28 metals, its plasma frequencies missed the measured ones by 13% in the median and were mostly too high, most of all in the magnets Fe and FeSn, at 1.7 and 2.6 times the measured."}, "notes": ["BoltzTraP2 interpolated the bands from 240 irreducible k-points. The sums over the Fermi surface are at 300 K, without spin–orbit coupling. The plasma frequency is Drude's, unscreened. All electrons are taken to have one mean free path λ, which isn't calculated. Correlations that make electrons heavier are left out.", "These are the figures of the magnetic order that is given, and can change much with that order.", "The remaining notes are on the crystal's structure and ground state.", "r²SCAN can give a metal moments that are too large, or that the real one lacks, and can choose the wrong order."], "caution": "The crystal's structure or ground state is in some doubt; see the notes after the results.", "values": {"plasma_frequency_eV": 1.37, "rms_fermi_velocity_1e5_m_per_s": 2.01, "resistivity_times_mean_free_path_1e-16_ohm_m2": 56.6, "lowest_plasma_frequency_eV": 1.07, "highest_plasma_frequency_eV": 1.84, "resistivity_times_mean_free_path_along_best_axis_1e-16_ohm_m2": 34.0, "resistivity_times_mean_free_path_along_worst_axis_1e-16_ohm_m2": 84.8, "spin_polarisation_of_current_percent": 1}, "structure": {"cell": {"a": 9.653, "c": 6.919}, "sites": [["La", "3f", 0.2668, 0, 0], ["La", "3g", 0.7475, 0, 0.5], ["La", "4h", "1/3", "2/3", 0.2674], ["In", "3f", 0.6183, 0, 0], ["Sn", "3g", 0.3858, 0, 0.5]], "relaxed_in": "r²SCAN", "starting_structure": "a calculated one from the Alexandria database"}, "ground_state": {"method": "r²SCAN", "program": "dft", "energy_above_hull_meV_per_atom": 38, "magnetic_order": "ferromagnetic", "kind_of_order_is_decided_in_this_method": false}, "notes_on_the_results": {"notes": ["The plasma frequency is 1.07 eV in the ab plane and 1.84 along c, with a root mean square of 1.37.", "The resistivity times λ is 84.8 × 10⁻¹⁶ Ω m² in the ab plane and 34.0 along c, with a harmonic mean of 56.6.", "The mean plasma frequency is 0.98 eV for the majority spin and 0.97 eV for the minority spin, which add in squares. In these sums the two spins have 0.38 and 0.25 states per eV and atom, with root-mean-square velocities of 1.84 and 2.24 × 10⁵ m/s. With one relaxation time, the current's spin polarisation is 1%, in favour of the majority spin.", "The remaining notes are on the crystal's structure and ground state.", "The magnetic order is undecided, since the lowest states are too close to rank with confidence."]}, "run_times": {"this_property": ["r²SCAN single point with band energies, 7 runs (16 atoms, 200 k-points, spin-polarised): from 60 s (bands at 20 k-points) to 9.9 min (bands at 320 k-points) on 16 vCPUs, summing to 26 min.", "BoltzTraP2, band interpolation and Boltzmann transport, 4 runs (16 atoms): from 4 s (26 bands, 20 irreducible k-points) to 5 s (28 bands, 240 irreducible k-points) on 4 vCPUs (Intel Xeon), summing to 17 s.", "Together these used 6.8 vCPU-hours."]}}